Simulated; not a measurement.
{"fragment": "CHCHC", "formula": "C3H2", "face": "CsCl-type RuSi(110)", "about": "Part of a network of reactions for the thermal atomic layer deposition of RuSi on itself. The slab was cut from the crystal at rev-vdW-DF2's lattice (a = 2.931 Å), and is 6.3 Å thick, with its lowest 50% of atoms held and Ru and Si outermost. In rev-vdW-DF2 it had the lowest surface energy of 8 endings of 5 low-index faces that aren't polar, each in its smallest cell, at chemical potentials midway between those of the film's equilibria with its two neighbouring solids. In rev-vdW-DF2's tests of this slab with Cl, CO and an adatom, a finer k-mesh than the energies' moved an energy of adsorption by up to 0.03 eV (1.5%), a wider cell (where the site was the same) by 0.02 eV (1.1%), and more held layers by 0.04 eV (2.2%), where the percentages are of those energies' mean size. The film is taken to be this form of the crystal, though it may grow in another, or be amorphous.", "method": "Plane-wave PAW DFT. rev-vdW-DF2 made the structures and vibrations, from starts that learned potentials proposed, and r²SCAN+rVV10, optB88-vdW and RPBE are single points on those structures. optB88-vdW is close kin to rev-vdW-DF2, so their agreement shows little, and RPBE has no dispersion, so it binds large fragments too weakly. A star marks what is adsorbed. Each fragment is alone in its cell on a clean face, where a film that grows is crowded and rough. Energies are electronic, with no zero-point energy unless they say so. The slab is Ru32Si32, with its lowest 32 atoms held, in a cell of 0.97 nm² by 22.5 Å, with a dipole correction. Its k-mesh is 2×2 shifted for structures and 3×3 for energies, which are extrapolated from a Gaussian smearing of 0.2 eV. Each energy had a search for lower electronic states. rev-vdW-DF2's also tested for a magnet, and the other methods have spin only where it found one. Free molecules and solids were relaxed in rev-vdW-DF2 too, in cells and meshes of their own, and each method has one cutoff for them and the slab. Atoms count as bonded within 1.22 times the sum of their covalent radii plus 0.1 Å, and hollows of different stacking aren't told apart. Wavenumbers are with the slab held still, so by the reduced mass the stretch of a bond to one of its atoms is too low, by up to about half where that atom is much the lighter.", "search": "The learned potential PET-MAD relaxed 112 starts, which were made by docking it at random sites. It then tried 64 changes to the lowest. Another learned potential relaxed 144 more starts. DFT relaxed 3 of the proposed structures.", "known_errors": ["Against 9 binding energies of H, O and small molecules on Ru, Rh and Ir, derived from measurements, the mean absolute error was 0.33 eV (29% of the mean size) in rev-vdW-DF2, 0.49 (43%) in r²SCAN+rVV10, 0.33 (29%) in optB88-vdW and 0.29 (25%) in RPBE. In rev-vdW-DF2, all of them were too strong. RPBE's error is mostly that of NH₃ and two alkanes, which it binds too weakly or not at all. In rev-vdW-DF2, 7 differences between them of over 0.2 eV (0.61 on average) were 25% off, and 100% had the right sign. So rev-vdW-DF2 missed our pass mark (0.2 eV and 25%, with differences under 50% off and 85% right in sign). Trends between faces are barely tested. No measured case had a halogen, a precursor or a large ligand, or was on Mo or a compound.", "A random 75 early fragments were searched again, about three times as hard and from another seed. In rev-vdW-DF2 that found a state over 0.1 eV lower (3% of a mean formation energy) in 6 of them, by at most 0.8 eV. The larger ones among them had had about 50 to 65 starts on PET-MAD, where later ones have 112."], "first_starts_that_became_something_else_on_PET-MAD": {"cyclo[CCHCH]*": 1, "CHCCH*": 1}, "formation_energy_eV": {"reaction": "3 CH4(g) → CHCHC* + 5 H2(g)", "rev-vdW-DF2": 3.82, "r²SCAN+rVV10": 4.27, "optB88-vdW": 3.79, "RPBE": 4.93, "range": "1.14 eV, 27% of their mean size (0.48 eV without RPBE)", "signs": "agree"}, "in_rev-vdW-DF2": {"bonded": "C to 2 Ru and 1 Si; C to 1 Ru; C to 1 Ru and 1 Si", "bonds_to_the_slab_Å": {"C1–Si(s)": [1.84], "C1–Ru(s)": [2.04, 2.15], "C2–Ru(s)": [2.23], "C4–Si(s)": [1.89], "C4–Ru(s)": [2.33]}, "own_bonds_Å": {"C1–C2": 1.43, "C2–H3": 1.1, "C2–C4": 1.42, "C4–H5": 1.1}, "bader_charge_e": -1.74, "bader_charges_e": {"C1": -1.03, "C2": -0.06, "H3": 0.06, "C4": -0.76, "H5": 0.05}, "work_function_eV": {"clean": 5.14, "with_it": 4.78}, "d_band_centre_of_the_bonded_atoms_when_clean_eV": -1.33, "largest_move_of_a_slab_atom_Å": 0.61, "wavenumbers_cm-1": "247 339 397 467 477 551 745 827 910 1050 1168 1246 1342 3022 3037", "poses_and_their_eV_above_it_on_the_structures_mesh": [["C to 2 Ru and 1 Si; C to 1 Ru; C to 1 Ru and 1 Si", 0.0], ["C to 2 Ru and 1 Si; C to 1 Ru; C to 1 Ru and 1 Si", 0.1], ["C to 1 Ru and 2 Si; C to 1 Ru; C to 2 Ru", 0.78]], "structure_Å": "C1 0.00 0.00 1.06; C2 0.03 -1.06 2.02; H3 -0.78 -1.21 2.74; C4 1.09 -2.00 1.91; H5 1.03 -2.90 2.54; Si(s) -1.34 0.81 0.10; Ru(s) 1.56 0.54 -0.14; Ru(s) -0.13 -1.83 -0.06; Si(s) 2.42 -1.80 0.59"}, "run_times": ["a search for a fragment's poses with the learned potential PET-MAD (69 atoms): 320 s on 16 vCPUs (AMD EPYC).", "relaxations with a learned potential, and not DFT (69 atoms): 15 s on one shared H100.", "rev-vdW-DF2 relaxation of a slab, 4 runs (64 to 69 atoms): 22 to 60 s each on 16 vCPUs (AMD EPYC).", "rev-vdW-DF2 single point on a slab, with a search for lower electronic states, 3 runs (64 to 69 atoms): 13 to 143 s each on 16 vCPUs (AMD EPYC).", "r²SCAN+rVV10 single point on a slab, with a search for lower electronic states, 2 runs (64 to 69 atoms): 57 to 134 s each on 16 vCPUs (AMD EPYC, Intel Xeon).", "optB88-vdW single point on a slab, with a search for lower electronic states, 2 runs (64 to 69 atoms): 25 to 27 s each on 16 vCPUs (AMD EPYC).", "RPBE single point on a slab, with a search for lower electronic states, 2 runs (64 to 69 atoms): 15 to 21 s each on 16 vCPUs (AMD EPYC).", "rev-vdW-DF2 force constants of an adsorbate by finite differences in the DFT code (69 atoms): 869 s on 16 vCPUs (Intel Xeon)."]}